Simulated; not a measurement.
{"formula": "ZrAsO4", "space_group": "Cm", "property": "orbital make-up of the electronic states", "method": {"name": "r²SCAN, with Löwdin's projections of the states", "program": "our DFT code", "known_error": "In our tests on 61 crystals, our DFT code and VASP agreed within 0.05 eV on a centre and 1 point on a share nine times in ten, but another choice of orbitals often changes a share by 10 to 60% of itself, and typically moves a centre by 0.1 eV, or by 0.3 for an early metal's d and 0.7 for a metal's p."}, "notes": ["Our DFT code projects the states on free atoms' orbitals, made orthogonal by Löwdin's method, and our own script averages over energy, so counts and shares are approximate.", "A shell's centre is the mean energy of the middle 80% of its filled states, over all its element's atoms, and its marks are the means around their 10% and 90% points. Its count includes its share of the bonds, so a formally empty shell has one too.", "What a shell has below the lowest energy that is counted, as in the 2s bands of N, O and F, is left out, so its count can be short.", "Energies are from the valence-band top, and states are counted down to −12 eV, or −17 for As 4s. A shell may have gaps between its marks, so its centre is a mean and needn't be a level. Weight in a distant band can pull a mark far out, and the centre too.", "The shares of the highest filled and the lowest empty state are means over any states that are degenerate with them. Those within 0.3 eV can differ, since a flatter band nearby can outweigh that state.", "The rest of the states lies in shells that aren't named, such as most elements' outer s, or in no orbital, as between the atoms. Most metals' empty p shells aren't projected on, so their neighbours' counts and shares take in part of that weight.", "The remaining notes are on the crystal's structure and ground state.", "The gap in r²SCAN is typically 20 to 30% too narrow, by our tests."], "values": {"filled_shells": {"Zr 4d": {"electrons_per_atom": 1.7, "centre_eV": -3.22, "lower_mark_eV": -5.9, "upper_mark_eV": -1.2}, "As 4s": {"electrons_per_atom": 0.9, "centre_eV": -7.24, "lower_mark_eV": -9.1, "upper_mark_eV": -0.4}, "As 4p": {"electrons_per_atom": 1.4, "centre_eV": -4.06, "lower_mark_eV": -5.6, "upper_mark_eV": -0.6}, "O 2p": {"electrons_per_atom": 4.9, "centre_eV": -2.5, "lower_mark_eV": -5.8, "upper_mark_eV": -0.7}}, "shares_within_0.3_eV_of_the_valence_band_top_percent": {"O 2p": 68, "As 4p": 14, "As 4s": 11, "Zr 4d": 3, "the rest": 4}, "shares_within_0.3_eV_of_the_conduction_band_bottom_percent": {"Zr 4d": 51, "As 4s": 14, "O 2p": 13, "As 4p": 8, "the rest": 13}, "shares_of_the_highest_filled_state_percent": {"O 2p": 63, "As 4p": 17, "As 4s": 14, "Zr 4d": 3, "the rest": 3}, "shares_of_the_lowest_empty_state_percent": {"Zr 4d": 49, "As 4s": 18, "O 2p": 12, "As 4p": 6, "the rest": 14}}, "structure": {"cell": {"a": 8.721, "b": 6.669, "c": 6.525, "beta": 109.68}, "sites": [["Zr", "2a", 0, 0, 0], ["Zr", "2a", 0.4659, 0, 0.1937], ["As", "2a", 0.5447, 0, 0.7677], ["As", "2a", 0.9133, 0, 0.4271], ["O", "2a", 0.0278, 0, 0.689], ["O", "2a", 0.238, 0, 0.1572], ["O", "2a", 0.7157, 0, 0.3925], ["O", "2a", 0.7508, 0, 0.8863], ["O", "4b", 0.4712, 0.3129, 0.2909], ["O", "4b", 0.4924, 0.1815, 0.9395]], "relaxed_in": "r²SCAN", "starting_structure": "a calculated one from the Open Quantum Materials Database"}, "ground_state": {"method": "r²SCAN", "program": "our DFT code", "energy_above_hull_meV_per_atom": 45, "magnetic_order": "none"}, "run_times": {"this_property": ["Our DFT code, r²SCAN single point with density of states (12 atoms, 100 k-points, 1,089-point k-mesh for the density of states): 34 s on 16 vCPUs (AMD EPYC)."]}}